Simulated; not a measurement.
{"material": "amorphous Nb₂Zr₂O₉ on GaN", "family": "amorphous insulators on GaN and silicon carbide", "design": {"channel": "GaN", "host": "Zr", "guest": "Nb", "share": 0.5, "nitrogen": 0}, "what": "one cell of amorphous Nb₂Zr₂O₉", "formula": "Nb16Zr16O72", "method": "Quenched from the melt with the learned potential PET-MAD, which also gave the vibrations, and relaxed with its cell in r²SCAN (our DFT code). The gap with vibrations is from one snapshot, so its difference from the gap at rest is noisy. A gap is at Γ. It passes over one filled level for every 20 anions, and up to as many empty ones that are spread over fewer than ten atoms. The number of empty levels that are passed over is 1 in r²SCAN, 1 in HSE06, and in dielectric-dependent PBE0 1 at rest and 3 in the snapshot. So those four gaps may not all end on the same level. With 1 empty level passed over in each, and the same filled ones, the gaps would be 3.86, 4.90, 5.47 and 4.72 eV. Our DFT code is version 0.2.0, and VASP is version 6.6.1, in our patched build r10. PET-MAD gives forces in two ways, as the gradient of its energy and by a quicker direct prediction, which needn't agree with it. This cell was quenched with the gradient, and the glasses in the method's own check against measurements with the direct forces. The optical permittivity is from r²SCAN in VASP.", "check_against_measurements": {"summary": "Barriers for holes were compared with 18 photoemission values from three groups, mostly of simple oxides on GaN. A change of insulator within one group's values was 0.63 eV off, against 1.03 eV for predicting no change, but among the metal oxides alone it was hardly better than predicting no change. Barriers for electrons failed the same check (1.6 eV off, no better than no change), and oxynitrides, the interface's own dipole and the other properties are unchecked.", "properties": {"barrier for holes": {"bar": "missed, with an error in a change of 0.63 eV, where 0.5 was allowed and predicting no change gives 1.03", "least_change_taken_as_resolved": "0.65 eV"}}, "failed": {"barrier for electrons": "an error in a change of 1.63 eV, against a bar of 0.50 and 1.60 for predicting no change"}}, "known_limit": "Against 12 measured cases on GaN and SiC, ten of this method's conduction edges were within about 0.8 eV, as often high as low. MgO's was about 3 eV too low, and that of an oxide of Al and Ti 1.5 eV too high. So a change in the barrier for electrons between insulators was no better than predicting none.", "caveats": ["By our own rule, a cell is partly crystallised if its cations' strongest Bragg peak is over half a perfect crystal's. Glassy ones have 0.15 to 0.4 of it, and some lie between.", "The hybrid's gaps of these glasses can miss those of real films by about 2 eV either way. Silica's is 9.9 eV against a measured 8.9 (Afanas'ev and Stesmans, 2000), and MgO's barriers on GaN are 2.3 eV for holes and 0.1 for electrons, against a measured 1.2 and 2.8 (Supardan and colleagues, 2019)."], "quench_ps": 14.1, "partly_crystallised": false, "density_g_cm3": 4.551, "optical_permittivity_zz": 4.374, "gap_ev": {"r2scan": 3.864, "hse06": 4.895, "dielectric_dependent_pbe0": 5.47, "dielectric_dependent_pbe0_with_vibrations": 5.074}, "cations": {"Nb": {"anions_around": 5.5, "median_bond_angstrom": 1.931}, "Zr": {"anions_around": 6.375, "median_bond_angstrom": 2.128}}, "largest_force_left_ev_angstrom": 0.031, "structure_from_learned_potential": {"lattice_angstrom": [[11.473, 0.0, 0.0], [0.0, 11.473, 0.0], [0.0, 0.0, 11.473]], "sites_fractional": [["Nb", 0.4292, 0.3736, 0.081], ["O", 0.5915, 0.8119, 0.5065], ["O", 0.7803, 0.463, 0.0915], ["Nb", 0.8668, 0.2363, 0.3294], ["O", 0.3564, 0.4603, 0.4929], ["O", 0.3118, 0.2214, 0.1645], ["O", 0.1783, 0.8145, 0.6503], ["O", 0.0032, 0.7916, 0.4303], ["O", 0.9099, 0.0858, 0.9404], ["O", 0.725, 0.2744, 0.922], ["O", 0.544, 0.4592, 0.0207], ["O", 0.2864, 0.5769, 0.7626], ["O", 0.9508, 0.4681, 0.5141], ["O", 0.3289, 0.9284, 0.0959], ["Zr", 0.9372, 0.9664, 0.4114], ["Nb", 0.0673, 0.7532, 0.9938], ["O", 0.9779, 0.3465, 0.2566], ["O", 0.0013, 0.7384, 0.8403], ["Nb", 0.5367, 0.7337, 0.8128], ["Zr", 0.1784, 0.7895, 0.4672], ["O", 0.5191, 0.617, 0.6892], ["Nb", 0.3883, 0.1856, 0.7849], ["Zr", 0.69, 0.1824, 0.0638], ["O", 0.1941, 0.8724, 0.2937], ["O", 0.577, 0.5343, 0.4924], ["O", 0.396, 0.2479, 0.9468], ["O", 0.7288, 0.3123, 0.3564], ["Zr", 0.6431, 0.1926, 0.4607], ["O", 0.2173, 0.1966, 0.3675], ["O", 0.3069, 0.4615, 0.0018], ["O", 0.8177, 0.8209, 0.9111], ["O", 0.1275, 0.6312, 0.5257], ["Zr", 0.6901, 0.9556, 0.6151], ["Nb", 0.0209, 0.4343, 0.8799], ["O", 0.875, 0.509, 0.87], ["O", 0.685, 0.7876, 0.7102], ["O", 0.9039, 0.9119, 0.2542], ["O", 0.126, 0.2467, 0.6067], ["Zr", 0.6942, 0.2502, 0.7372], ["Nb", 0.9485, 0.6307, 0.4628], ["O", 0.3735, 0.3244, 0.7046], ["Nb", 0.4686, 0.895, 0.4279], ["Zr", 0.9339, 0.0277, 0.1357], ["Zr", 0.2675, 0.9135, 0.7772], ["O", 0.0397, 0.9018, 0.0448], ["O", 0.1174, 0.0083, 0.8168], ["Nb", 0.7138, 0.9385, 0.9298], ["O", 0.4458, 0.8218, 0.282], ["O", 0.584, 0.8433, 0.9335], ["Zr", 0.1128, 0.6568, 0.712], ["Zr", 0.6971, 0.4665, 0.9306], ["Nb", 0.2969, 0.808, 0.1954], ["Zr", 0.4161, 0.087, 0.0477], ["O", 0.6048, 0.3143, 0.5847], ["O", 0.1901, 0.4139, 0.2875], ["O", 0.7594, 0.0047, 0.0782], ["O", 0.5366, 0.1522, 0.7559], ["O", 0.2162, 0.7693, 0.8753], ["O", 0.4157, 0.4538, 0.2286], ["O", 0.1025, 0.9847, 0.492], ["O", 0.7912, 0.0935, 0.3798], ["O", 0.4829, 0.2475, 0.3914], ["O", 0.9564, 0.5825, 0.3094], ["O", 0.4693, 0.053, 0.2262], ["O", 0.0714, 0.2714, 0.8511], ["O", 0.3383, 0.0426, 0.8912], ["O", 0.5719, 0.0259, 0.4864], ["Zr", 0.1269, 0.2513, 0.2241], ["O", 0.7196, 0.0175, 0.7875], ["O", 0.7498, 0.5733, 0.6651], ["O", 0.4424, 0.6622, 0.9314], ["O", 0.0973, 0.1391, 0.0763], ["O", 0.3046, 0.0754, 0.6729], ["O", 0.0096, 0.1154, 0.2855], ["O", 0.114, 0.569, 0.9038], ["O", 0.5397, 0.2485, 0.1264], ["O", 0.2207, 0.7021, 0.082], ["O", 0.8357, 0.1905, 0.1613], ["O", 0.7284, 0.1349, 0.6037], ["O", 0.273, 0.6635, 0.3343], ["O", 0.0645, 0.4634, 0.7152], ["O", 0.835, 0.9212, 0.5455], ["Nb", 0.3086, 0.5032, 0.3468], ["Zr", 0.4912, 0.4448, 0.6294], ["O", 0.4306, 0.8425, 0.7538], ["O", 0.6765, 0.6304, 0.8794], ["O", 0.9737, 0.6553, 0.0777], ["O", 0.5749, 0.0678, 0.9875], ["Nb", 0.9882, 0.3404, 0.6071], ["O", 0.8684, 0.3056, 0.7115], ["Nb", 0.6595, 0.6512, 0.5607], ["Nb", 0.059, 0.1214, 0.9145], ["Zr", 0.2045, 0.114, 0.5288], ["Nb", 0.291, 0.6041, 0.9181], ["O", 0.9457, 0.6735, 0.6467], ["O", 0.0358, 0.4036, 0.0427], ["O", 0.3525, 0.0369, 0.4297], ["O", 0.9398, 0.2404, 0.4795], ["Nb", 0.3833, 0.1558, 0.3125], ["O", 0.3536, 0.8269, 0.5086], ["O", 0.7893, 0.6719, 0.4573], ["Zr", 0.8299, 0.685, 0.7872], ["Zr", 0.9317, 0.4974, 0.156], ["O", 0.6079, 0.4043, 0.7805]]}, "structure_after_r2scan": {"lattice_angstrom": [[11.673, 0.154, -0.226], [0.154, 11.196, -0.09], [-0.226, -0.09, 11.448]], "sites_fractional": [["Nb", 0.4341, 0.3753, 0.0842], ["O", 0.5831, 0.8089, 0.5072], ["O", 0.7824, 0.4633, 0.0949], ["Nb", 0.8695, 0.2479, 0.3353], ["O", 0.3536, 0.4598, 0.4928], ["O", 0.3137, 0.2227, 0.1629], ["O", 0.1789, 0.8102, 0.6477], ["O", 0.0004, 0.7951, 0.4327], ["O", 0.9113, 0.082, 0.9364], ["O", 0.7243, 0.2679, 0.9264], ["O", 0.5509, 0.4534, 0.0262], ["O", 0.2803, 0.5701, 0.7589], ["O", 0.9449, 0.4599, 0.5079], ["O", 0.3236, 0.9329, 0.0976], ["Zr", 0.9351, 0.9765, 0.4148], ["Nb", 0.0711, 0.7518, 0.9912], ["O", 0.9775, 0.3539, 0.2651], ["O", 0.0015, 0.7342, 0.8372], ["Nb", 0.5393, 0.7317, 0.8108], ["Zr", 0.1756, 0.7902, 0.4653], ["O", 0.5198, 0.615, 0.6845], ["Nb", 0.3914, 0.1839, 0.7854], ["Zr", 0.6882, 0.1865, 0.0718], ["O", 0.1903, 0.8811, 0.2929], ["O", 0.5747, 0.5269, 0.4894], ["O", 0.4024, 0.2477, 0.9493], ["O", 0.7346, 0.3257, 0.3677], ["Zr", 0.6469, 0.1945, 0.4539], ["O", 0.2191, 0.2048, 0.3648], ["O", 0.3133, 0.463, 0.001], ["O", 0.8198, 0.8193, 0.9126], ["O", 0.1204, 0.627, 0.524], ["Zr", 0.6904, 0.9515, 0.6087], ["Nb", 0.0251, 0.4324, 0.8876], ["O", 0.8774, 0.5059, 0.8788], ["O", 0.686, 0.7839, 0.7062], ["O", 0.9102, 0.917, 0.2548], ["O", 0.1268, 0.2547, 0.6089], ["Zr", 0.6955, 0.2398, 0.7389], ["Nb", 0.9435, 0.6353, 0.4646], ["O", 0.3757, 0.3235, 0.7031], ["Nb", 0.4628, 0.8987, 0.4247], ["Zr", 0.9385, 0.0328, 0.1376], ["Zr", 0.2692, 0.9134, 0.7733], ["O", 0.0451, 0.9062, 0.041], ["O", 0.1172, 0.0016, 0.8132], ["Nb", 0.717, 0.9427, 0.9278], ["O", 0.439, 0.8117, 0.2826], ["O", 0.5906, 0.8461, 0.928], ["Zr", 0.1106, 0.654, 0.7078], ["Zr", 0.697, 0.464, 0.9327], ["Nb", 0.2916, 0.8128, 0.1967], ["Zr", 0.419, 0.0843, 0.0522], ["O", 0.603, 0.308, 0.5873], ["O", 0.1886, 0.4228, 0.279], ["O", 0.7659, 0.0098, 0.0772], ["O", 0.5353, 0.1459, 0.7524], ["O", 0.2151, 0.7676, 0.8729], ["O", 0.4147, 0.4609, 0.2304], ["O", 0.1047, 0.9873, 0.4921], ["O", 0.7879, 0.0994, 0.3688], ["O", 0.4862, 0.2578, 0.3883], ["O", 0.9482, 0.5896, 0.3088], ["O", 0.4667, 0.0456, 0.2385], ["O", 0.0694, 0.2662, 0.8538], ["O", 0.3411, 0.041, 0.8923], ["O", 0.5749, 0.0264, 0.4781], ["Zr", 0.123, 0.2574, 0.2199], ["O", 0.7196, 0.0232, 0.7856], ["O", 0.7501, 0.5644, 0.6639], ["O", 0.4461, 0.6586, 0.9229], ["O", 0.0969, 0.1378, 0.0786], ["O", 0.3007, 0.0743, 0.674], ["O", 0.0118, 0.1225, 0.2852], ["O", 0.1211, 0.5641, 0.9101], ["O", 0.5373, 0.2426, 0.1394], ["O", 0.2239, 0.7015, 0.0803], ["O", 0.8368, 0.1994, 0.1655], ["O", 0.7319, 0.1309, 0.5982], ["O", 0.2645, 0.6683, 0.3384], ["O", 0.0541, 0.4624, 0.7203], ["O", 0.8304, 0.9186, 0.5365], ["Nb", 0.3071, 0.5059, 0.3456], ["Zr", 0.4899, 0.4409, 0.6263], ["O", 0.4305, 0.842, 0.7509], ["O", 0.6801, 0.6305, 0.8781], ["O", 0.9808, 0.6579, 0.0757], ["O", 0.5764, 0.0664, 0.9942], ["Nb", 0.9816, 0.3373, 0.6099], ["O", 0.8634, 0.3012, 0.7089], ["Nb", 0.6581, 0.6451, 0.5571], ["Nb", 0.058, 0.1119, 0.9158], ["Zr", 0.2036, 0.1211, 0.5252], ["Nb", 0.295, 0.6053, 0.9136], ["O", 0.9404, 0.6722, 0.6434], ["O", 0.0407, 0.3962, 0.0519], ["O", 0.355, 0.0493, 0.4366], ["O", 0.9426, 0.2155, 0.4856], ["Nb", 0.3836, 0.1631, 0.314], ["O", 0.3494, 0.8355, 0.5044], ["O", 0.7833, 0.6698, 0.4577], ["Zr", 0.8304, 0.6795, 0.7867], ["Zr", 0.9327, 0.5026, 0.1558], ["O", 0.6086, 0.4008, 0.7833]]}, "run_times": ["r²SCAN and HSE06 on the channel's crystal in our DFT code (4 atoms): 11 s on 16 vCPUs (Intel Xeon).", "melt and quench of the insulator on the channel with PET-MAD, 10 runs (281 atoms): 686 to 1,755 s each on 16 vCPUs (AMD EPYC, Intel Xeon).", "r²SCAN relaxation of the stack in our DFT code, 10 runs (371 atoms): 655 to 1,370 s each on 16 vCPUs (Intel Xeon).", "melt, quench and vibrations of the glass with PET-MAD, on its energy's gradient, 6 runs (104 atoms): 2,337 to 2,603 s each on 4 vCPUs (Intel Xeon).", "r²SCAN relaxation of the glass in our DFT code, 6 runs (104 atoms): 203 to 690 s each on 16 vCPUs (AMD EPYC, Intel Xeon).", "levels of the glass in our DFT code, once with HSE06 and twice with dielectric-dependent PBE0, 6 runs (104 atoms): 228 to 450 s each on 16 vCPUs (AMD EPYC, Intel Xeon)."]}